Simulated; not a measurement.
{"formula": "GaNbO4", "space_group": "P2/c", "property": "band gap's change with temperature", "method": {"name": "the non-adiabatic theory of Allen, Heine and Cardona, with r²SCAN's electrons and harmonic phonons from displaced atoms in a supercell", "program": "VASP 6.6.1, with our DFT code for the Born charges and the electronic permittivity; UPET 0.3.1 for the learned potentials; phonopy 4.13.0 to test the phonons; and our own scripts for the force constants, the longest polar waves and Fröhlich's estimate", "known_error": "In our tests on tetrahedral group IV, III–V and II–VI semiconductors, 12 slopes near 300 K were typically 12% off measurement, mostly too gentle, and 15 zero-point shifts 40% off (most against the values in Miglio et al., arXiv:2011.12765), mostly too large in size, but other crystals may err far more: in LiH the method missed nearly all of the gap's measured fall from 0 to 300 K."}, "notes": ["Each shift, and each change of the cell, is from the static crystal, whose atoms are at rest. A band edge's shift is positive upward in energy. The edges' wave vectors are the ground state's, and a real or warm crystal may order its valleys otherwise. Excitons, spin–orbit coupling and the phonons' anharmonicity are left out.", "The phonons were calculated in one supercell, of 48 atoms and with one wave vector for its electrons, and interpolated to a mesh of 16×14×18, with a correction for longer polar waves.", "A broadening of the levels by 20 meV leaves the polar phonons' part of the slope unsure by about 20%, and usually too steep.", "Fröhlich's binding, αħω, is what the field of the polar phonons alone would give a carrier at its band edge, and is only for comparison. Its mass is the square of the mean of √m over directions and over the edge's bands, a polar phonon's energy from the edge.", "A band edge's k is in the reciprocal vectors of the cell that is given.", "The remaining notes are on the crystal's structure and ground state.", "In a wide-gap oxide of Ti, V, Nb, Ta, Mo or W, the gap in r²SCAN is typically 0 to 15% below the measured edge of absorption, by our tests."], "caution": "Some of these results are doubtful; see the notes after them.", "values": {"slope_at_300_K_meV_per_K": null, "zero_point_shift_meV": null, "shift_at_300_K_meV": null, "change_from_0_to_300_K_meV": null, "band_gap_at_300_K_in_r²SCAN_eV": null, "by_vibrations_at_a_fixed_lattice": {"slope_at_300_K_meV_per_K": -0.65, "zero_point_shift_meV": -520, "shift_at_300_K_meV": -616}, "valence_edge_at_a_fixed_lattice": {"at": "a point near k = (0.38, 0, −0.08)", "slope_at_300_K_meV_per_K": 0.45, "zero_point_shift_meV": 308, "shift_at_300_K_meV": 377}, "conduction_edge_at_a_fixed_lattice": {"at": "a point near k = (0.06, 0, −0.44)", "slope_at_300_K_meV_per_K": -0.2, "zero_point_shift_meV": -212, "shift_at_300_K_meV": -239}, "frohlich_coupling": {"hole": 3.5, "electron": 2.4}, "frohlich_binding_meV": {"hole": 287, "electron": 196}, "frohlich_mass_m_e": {"hole": 2.9, "electron": 1.3}, "mean_electronic_permittivity": 5.0, "mean_static_permittivity": 24.1, "mean_polar_phonon_meV": 83, "mean_phonon_meV": 48, "rms_displacement_along_one_axis_pm": {"O": {"0 K": 5.3, "300 K": 7.1}, "Ga": {"0 K": 3.6, "300 K": 6.4}, "Nb": {"0 K": 3.2, "300 K": 6.0}}}, "structure": {"cell": {"a": 4.612, "b": 5.575, "c": 4.95, "beta": 90.89}, "sites": [["Ga", "2e", 0, 0.1657, 0.25], ["Nb", "2f", 0.5, 0.6849, 0.25], ["O", "4g", 0.2287, 0.1135, 0.9224], ["O", "4g", 0.2717, 0.3862, 0.4205]], "relaxed_in": "r²SCAN", "starting_structure": "a calculated one from the Alexandria database"}, "ground_state": {"method": "r²SCAN", "program": "our DFT code", "energy_above_hull_meV_per_atom": 0, "band_gap_eV": 3.59, "magnetic_order": "none"}, "notes_on_the_results": {"notes": ["The crystal distorts, or has imaginary modes at rest or under a slight strain, in the learned potential PET-OMAD, which relaxes the structure in place of DFT.", "The thermal expansion is left out, since in the learned potential PET-MAD, which relaxes the structure in place of DFT, the crystal's phonons, averaged over its pulls and pushes, have an imaginary mode of 38i cm⁻¹.", "It may be unstable, or turn so under a slight strain, but a potential can also invent such a mode.", "Without the expansion there are no totals, and the values at a fixed lattice aren't those of a real crystal.", "Halving that mesh moves the shifts at 0 and 300 K by 3 and 5 meV, and the slope by 0.01 meV/K.", "Another valley lies close to the valence edge, and may shift differently.", "The conduction edge's shift was taken 0.08 Å⁻¹ from it, at the nearest point that the sums' meshes hold, which makes it less sure.", "In VASP's runs for the vibrations, the gap between the wave vectors of the ground state's edges is 3.59 eV before any shift."]}, "run_times": {"this_property": ["Our DFT code, r²SCAN single point (12 atoms, 72 k-points): 7 s on 4 vCPUs (AMD EPYC).", "Our DFT code, r²SCAN DFPT permittivity and Born charges with their ground state (12 atoms, 72 k-points, further k-points of its own for the field's response): 8 s on 16 vCPUs (AMD EPYC).", "The learned potential PET-OMAD, relaxation, and quasi-harmonic phonons in supercells (12-atom unit cell): 2.4 min on 4 vCPUs (AMD EPYC).", "The learned potential PET-MAD, relaxation, and quasi-harmonic phonons in supercells (12-atom unit cell): 3.2 min on 4 vCPUs (AMD EPYC).", "Our DFT code, r²SCAN single point with band energies, 8 runs (12 atoms, 72 k-points): from 7 s (bands at 1 k-point) to 13 s (bands at 22 k-points) on 4 vCPUs (AMD EPYC), summing to 70 s."]}}